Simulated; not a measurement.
{"formula": "Mn5GeBr12", "space_group": "C2/m", "property": "a calculation that gave no result", "of": {"calculation": "magnetocrystalline anisotropy", "settings": {"functional": "r2SCAN", "self-consistent": false}}, "method": {"name": "magnetocrystalline anisotropy, for the crystal as relaxed in r²SCAN+U+rVV10 (U = 1.7 eV on Mn)", "program": "dft"}, "notes": ["The remaining notes are on the crystal's structure and ground state.", "In our tests on five chlorides and bromides, the gap in r²SCAN with a U was up to 1.5 eV too narrow.", "r²SCAN+U+rVV10 can choose the wrong magnetic order, or give one to a crystal that really has none."], "caution": "The crystal's structure or ground state is in some doubt; see the notes after the results.", "structure": {"cell": {"a": 6.734, "b": 11.664, "c": 12.716, "beta": 100.17}, "sites": [["Mn", "2a", 0, 0, 0], ["Mn", "4g", 0, 0.3335, 0], ["Mn", "4h", 0, 0.1667, 0.5], ["Ge", "2d", 0, 0.5, 0.5], ["Br", "4i", 0.1962, 0, 0.6238], ["Br", "4i", 0.3737, 0, 0.1207], ["Br", "8j", 0.1267, 0.1666, 0.8799], ["Br", "8j", 0.2139, 0.3274, 0.6238]], "relaxed_in": "r²SCAN+U+rVV10 (U = 1.7 eV on Mn)", "starting_structure": "a guess, made by putting other elements into a known structure and scaling its cell"}, "ground_state": {"method": "r²SCAN+U+rVV10", "program": "dft", "energy_above_hull_meV_per_atom": 3, "magnetic_order": "ferrimagnetic", "kind_of_order_is_decided_in_this_method": false}, "notes_on_the_results": {"notes": ["The anisotropy is not settled, since the spins' response to spin–orbit coupling comes out unstable. An unstable response may be the method's fault, or the calculated collinear order may be no minimum.", "The remaining notes are on the crystal's structure and ground state.", "The crystal's relaxation moved far from the starting structure.", "The magnetic order is undecided, since the lowest states are too close to rank with confidence."]}, "run_times": {"this_calculation": ["r²SCAN single point with force-theorem magnetic anisotropy, stopped by an error, 3 runs (18 atoms, 24 k-points, spin-polarised): 50 s to 2.0 min each on 16 vCPUs (Intel Xeon), summing to 3.9 min."]}}